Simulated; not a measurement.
{"formula": "Rb6TcP4", "space_group": "P6_3mc", "property": "relaxed structure and formation energy", "method": {"name": "r²SCAN+rVV10", "program": "dft"}, "notes": ["A learned potential took the relaxation's first steps, and DFT finished it. No distortion of lower symmetry was looked for, except any that an order of spins or orbitals brings, so the crystal may be unstable against one.", "The hull is built from a list of measured and predicted phases of these elements, in the same method. Most of those were relaxed by a learned potential and then loosely by DFT, which in a few left the potential's cell as it was.", "In our tests the cohesive energies of 22 transition metals missed by 0.4 eV per atom on average, and a compound carries its elements' errors in proportion.", "The density takes Tc's mass number as 98.", "The states at the Fermi level are averaged over about 0.1 eV.", "A label such as Rb1 counts that element's sites, in the structure's order.", "The formation energy is relative to bcc Rb, hcp Tc and black P (measured enthalpies usually start from red P or else from white P, which lies higher).", "Our list of phases has no other structure of this formula, so none was compared.", "Technetium has no stable isotope, so this crystal is radioactive."], "caution": "Some of these results are doubtful; see the notes after them.", "structure": {"cell": {"a": 10.355, "c": 8.169}, "sites": [["Rb", "6c", 0.1426, 0.8574, 0], ["Rb", "6c", 0.4671, 0.5329, 0.3124], ["Tc", "2b", "1/3", "2/3", 0.707], ["P", "2b", "1/3", "2/3", 0.9848], ["P", "6c", 0.2138, 0.7862, 0.6179]], "relaxed_in": "r²SCAN+rVV10", "before_relaxation": {"source": "a guess, made by putting other elements into another crystal's structure, and relaxing or resizing it with learned potentials", "space_group": "P6_3mc", "cell": {"a": 10.475, "c": 8.285}, "sites": [["Rb", "6c", 0.1452, 0.8548, 0], ["Rb", "6c", 0.4663, 0.5337, 0.319], ["Tc", "2b", "1/3", "2/3", 0.7147], ["P", "2b", "1/3", "2/3", 0.9884], ["P", "6c", 0.215, 0.785, 0.6258]]}}, "values": {"formation_energy_eV_per_atom": -0.458, "energy_above_hull_meV_per_atom": 0, "cohesive_energy_eV_per_atom": 2.81, "band_gap_eV": 0.0, "states_at_fermi_level_per_eV_per_atom": 0.36, "unenhanced_sommerfeld_coefficient_mJ_per_K2_per_mol_of_atoms": 0.84, "density_g_per_cm3": 3.22, "volume_Å3_per_atom": 34.48, "magnetic_order": "antiferromagnetic", "kind_of_order_is_decided_in_this_method": false, "net_moment_μB_per_formula_unit": 0.0, "dimensions_of_bonding": 3, "is_polar": true, "nearest_neighbours_Å": {"Tc–P": 2.26, "Rb–P": 3.37}, "neighbours": {"Rb1": "4 P (1 at 3.37, 1 at 3.42 and 2 at 3.52 Å) [RbP₄, with angles of 66, 101, 109 and 142°]", "Rb2": "6 P at 3.38 to 3.85 Å, 1 Tc at 3.68 Å and 2 Rb at 3.82 Å", "Tc": "4 P (3 at 2.26 and 1 at 2.27 Å) [TcP₄ tetrahedron]", "P1": "1 Tc at 2.27 Å and 9 Rb (3 at 3.42, 3 at 3.59 and 3 at 3.85 Å)", "P2": "1 Tc at 2.26 Å and 7 Rb at 3.37 to 3.52 Å"}, "lowest_mixture_of_other_formulas": [{"formula": "Rb5P4", "space_group": "C2/m", "share_of_atoms": 0.468, "formation_energy_eV_per_atom": -0.521, "structure_is_by_analogy": true}, {"formula": "Rb3P", "space_group": "P6_3/mmc", "share_of_atoms": 0.381, "formation_energy_eV_per_atom": -0.301, "structure_is_by_analogy": true}, {"formula": "Tc3P2", "space_group": "Pnma", "share_of_atoms": 0.151, "formation_energy_eV_per_atom": -0.574, "structure_is_from": "OQMD"}], "energy_above_that_mixture_meV_per_atom": -13}, "notes_on_the_results": {"notes": ["The relaxed crystal is itself among the listed phases, one built by analogy with a form of Rb₆ReP₄.", "The magnetic order is undecided, since the lowest states are too close to rank with confidence. DFT often gives a metal weak moments that the real one lacks, so this one's may not be real.", "Its Fermi level lies about 0.2 eV above a gap of about 0.5 eV, with 2 electrons between them for every 22 atoms."], "on_the_method": {"known_error": "On compounds with a large volume per atom in our tests, it missed measured formation enthalpies by 0.06 eV per atom and volumes by 1.7% on average. Its competing phases and elements may have used any of our builds. Put on one zero, their energies agreed within 0.13 meV per atom in nine of ten, but about one magnetic run in fifty ended in another state."}}, "run_times": {"relaxation_and_ground_state": ["The learned potential PET-MAD, first guess at the structure, which DFT may not use (22 atoms): 10 s on 4 vCPUs (AMD EPYC).", "r²SCAN+rVV10 single point, 10 runs: from 11 s (22 atoms, 80 k-points, spin-polarised, light settings) to 2.0 min (22 atoms, 150 k-points, spin-polarised) on 16 vCPUs, summing to 6.2 min.", "r²SCAN+rVV10 relaxation, 2 runs (22 atoms, 80 k-points, spin-polarised): 45 s (7 steps) and 70 s (5 steps) on 16 vCPUs.", "r²SCAN+rVV10 single point with band energies (22 atoms, 150 k-points, bands at 78 k-points, spin-polarised): 62 s on 16 vCPUs (AMD EPYC).", "Together these used 2.5 vCPU-hours."]}}